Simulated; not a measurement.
{"formula": "MgMoTeO6", "space_group": "P2_12_12", "property": "point defect", "of": {"defect": "Te on Mo's site"}, "method": {"name": "r²SCAN+rVV10 supercell at one k-point, searched from several starting structures in PBEsol, corrected for its size, and set against HSE06's band edges", "program": "VASP 6.6.1, with our DFT code for the band edges and the permittivity, and pydefect 0.10.1 for the correction", "known_error": "This sort of defect wasn't checked systematically, but donors' levels deeper than 0.1 eV were 0.4 eV from measured ones on average, and anion vacancies' 0.6 eV; formation energies were 0.5 eV off for Schottky and Frenkel pairs, nearly all in halides, and a like calculation of neutral oxygen vacancies was 0.8 eV off."}, "notes": ["Charges from +4 to −2 were calculated, in a supercell of 72 atoms whose images lie 10.3 Å apart. There, at one mean-value k-point, away from Γ, VASP relaxed 23 defect structures with PBEsol, and then, with r²SCAN+rVV10, the best at each charge that the defect held. A relaxation stops, often at its first step in the second functional, once it is predicted to gain under 4 meV more in the first or 8 meV in the second, and that gain is counted. One that runs out of steps may have up to 50 meV left. The size correction (after Kumagai and Oba) uses a static permittivity of 6 to 21 by axis.", "An electron that might trap itself beside it wasn't sought. Only the nearest neighbours are listed, so longer bonds may be left out.", "The remaining notes are on the crystal's structure and ground state.", "In a wide-gap oxide of Ti, V, Nb, Ta, Mo or W, the gap in r²SCAN+rVV10 is typically 0 to 15% below the measured edge of absorption, by our tests."], "caution": "Some of these results are doubtful; see the notes after them.", "values": {"stable_charges": null, "transition_levels": null, "formation_energy_with_fermi_level_at_valence_band_top_eV": null, "formation_energy_with_fermi_level_in_mid_gap_eV": null}, "structure": {"cell": {"a": 5.02, "b": 5.255, "c": 8.816}, "sites": [["Mg", "2a", 0, 0, 0.0317], ["Mo", "2b", 0, 0.5, 0.6889], ["Te", "2b", 0, 0.5, 0.2465], ["O", "4c", 0.1492, 0.2831, 0.5721], ["O", "4c", 0.2233, 0.671, 0.1065], ["O", "4c", 0.2346, 0.1733, 0.2068]], "relaxed_in": "r²SCAN+rVV10", "starting_structure": "a measured one from the Crystallography Open Database"}, "ground_state": {"method": "r²SCAN+rVV10", "program": "our DFT code", "energy_above_hull_meV_per_atom": 11, "magnetic_order": "none"}, "notes_on_the_results": {"notes": ["The band edges are HSE06's, by our DFT code, 4.2 eV apart. Aligned by the mean electrostatic potential, HSE06's valence-band top lies 0.55 eV below r²SCAN+rVV10's, and its conduction-band bottom 0.33 eV above r²SCAN+rVV10's, whose gap is 3.31 eV with the supercell's settings. These values leave out spin–orbit coupling, which narrows the ground state's gap by 0.03 eV. Unless it is said below, a deep level stays put while those edges move, so its depth changes by that edge's shift.", "The defect's levels aren't settled, since at a charge of +4 the whole cell rearranged. Started from the same rearrangement, the perfect supercell gains nothing that matters in PBEsol, so the rearrangement is the defect's own, and reaches too far for this cell.", "The study goes on without counting those runs of the defect, so none of the numbers below is settled. That leaves no calculated state at a charge of +4, though one there may be stable. It may lie far lower, so any formation energy below may be far too high, and any charge beyond those that were calculated is a guess. As the Fermi level rises through the gap, the defect's charge goes from +3 to +1, then 0, then −2. (+3/+1) isn't settled: it comes out 0.02 eV above the valence-band top and 4.17 eV below the conduction-band bottom, but would move towards the trapped hole's level by as much as that one is too deep, divided by its change of charge. The crossing (+3/0) doesn't depend on that, and lies 0.27 eV above the valence-band top. (+1/0) lies 0.77 eV above the valence-band top and 3.42 eV below the conduction-band bottom: its hole traps itself on and around one Te (one with 4 O neighbours). That comes from the closed shell's own orbital, counted from the band edge, which avoids the self-interaction that spreads such a carrier. This level moves with that edge, so HSE06's shift is no part of its depth. In our tests a carrier that spreads this far over its neighbours came out 0.2 to 0.3 eV too deep in a cell of the usual size. This study doesn't try the perfect crystal, which may trap a hole as deeply by itself. (0/−2) lies 2.55 eV above the valence-band top and 1.64 eV below the conduction-band bottom. It takes more than one electron at once (negative U), and there the charge −1 lies 0.62 eV higher.", "At a charge of 0, it has 4 O at 1.79 to 1.86 Å, where Mo had 4 O at 1.71 to 1.86 Å. At a charge of −2, it has 3 O at 1.82 to 1.95 Å, where Mo had 4 O at 1.71 to 1.86 Å (of which 1 O is now 2.71 Å away), and lies 0.4 Å off the site, and one O atom has moved 1.2 Å away from the defect's site. At a charge of +3, with one unpaired electron and 96% of the atoms' spin on two O, it has 7 O at 1.83 to 2.14 Å, where Mo had 4 O at 1.71 to 1.86 Å, and lies 1.1 Å off the site, and 3 O atoms have moved 0.6 to 0.8 Å towards the defect's site, and two O have formed a bond of 1.37 Å. At a charge of +1 the defect has the trapped hole. 28% of its orbital is on one Te, with 42% in all on four O nearby. The Te's 4 bonds to O, of 1.89 to 2.12 Å, shorten by between 0.02 and 0.09 Å. Another bond of 2.64 Å, between one O and one Te, shortens by 0.31 Å.", "Formation energy, not settled: 1.42 eV with the Fermi level in mid-gap (0.60 eV at the valence-band top and −1.86 eV at the conduction-band bottom), under the conditions of growth that favour the defect most, with chemical potentials, counted from the elements at 0 K, of −1.16 eV for Te and −5.20 eV for Mo, in equilibrium with O₂ gas at 1000 K and 1 bar, solid MgTe₆O₁₃, solid TeO₂ from the Materials Project and solid MgMoO₄ (structure by analogy). Under the conditions that favour it least, it costs 0.66 eV more. Where the energy is below zero, the defect would form until it had moved the Fermi level. These energies put the crystal 11 meV per atom above its competing phases of other formulas, which is within the functional's error, so it is taken as level with them, which narrows the chemical potentials' range or fixes them.", "At a charge of +1 the defect can capture an electron from the conduction-band bottom, which frees 3.42 eV. Its luminescence isn't settled, since its levels aren't, so these numbers are only for information. The atoms then move, by 2.9 amu^½ Å in mass-weighted distance, and give 0.86 eV to phonons, so the emission peaks at 2.56 eV. Of that relaxation, 0.29 eV is the correction for the cell's size, mostly for the ions' polarisation beyond it. The motion and its forces are only those within the cell. By the forces that set off that motion, the phonons' mean energy is 67 meV, and so the Huang–Rhys factor is 13. That makes the band 0.56 eV wide at half its height in the cold, and 0.61 eV at 300 K. The two states' parabolas cross 1.9 eV up, which is the classical barrier to capture without light. Any error in HSE06's gap passes into these energies.", "At a charge of +4 at least one starting structure didn't settle, or rearranged the whole cell, and is left out.", "These further numbers aren't settled. A state at a charge of +4 isn't counted, since the whole cell rearranged. If it is counted, then by r²SCAN+rVV10's own states, at +4, +3, +2, +1, 0, −1 and −2, without the trapped one, (+4/0) lies 0.97 eV above the valence-band top."]}, "run_times": {"this_property": ["Our DFT code, r²SCAN single point, 2 runs (18 atoms): 19 s (48 k-points) and 27 s (150 k-points) on 4 vCPUs (AMD EPYC).", "Our DFT code, r²SCAN single point with band energies (18 atoms, 48 k-points, bands at 72 k-points): 12 s on 16 vCPUs (AMD EPYC).", "Our DFT code, r²SCAN single point with band energies, 3 runs (18 atoms): from 19 s (48 k-points, bands at 27 k-points) to 22 s (72 k-points, bands at 4 k-points) on 4 vCPUs (AMD EPYC), summing to 63 s.", "Our DFT code, HSE06 single point with band energies (18 atoms, 24 k-points, bands at 6 k-points): 81 s on 16 vCPUs (AMD EPYC).", "Our DFT code, r²SCAN DFPT Γ-point phonons, permittivity and Born charges with their ground state (18 atoms, 48 k-points, further k-points of its own for the field's response): 58 s on 16 vCPUs (AMD EPYC).", "pydefect, finite-size charge corrections, 31 runs: 2 to 4 s each on 4 vCPUs, summing to 70 s.", "Its runs, timed or not, include those on the perfect crystal, and any on an element, but not those behind its hull of competing phases."]}}